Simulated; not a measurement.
{"formula": "UO3", "space_group": "P2_1/m", "property": "relaxed structure and ground state", "method": {"name": "optB88-vdW", "program": "VASP 6.6.1", "in_general": "The crystal is relaxed with density functional theory in VASP, a plane-wave PAW code, using optB88-vdW, a nonlocal van der Waals functional, with spin. DFT starts from a learned potential's guess (PET-MAD or PET-OMat) where that lies near the starting structure, and from the starting structure too where the guess goes far. A few collinear magnetic orders are tried wherever a moment survives, and the relaxation keeps the starting symmetry unless such an order lowers it. All this is at 0 K, for perfectly ordered crystals, without zero-point energy, spin–orbit coupling or a Hubbard U. VASP gives the energies, forces and stresses, and our own optimiser moves the atoms and the cell, with the stress corrected for the finite cutoff."}, "notes": ["Uranium has no stable isotope, so this crystal is radioactive."], "structure": {"cell": {"a": 4.093, "b": 14.266, "c": 10.621, "beta": 94.37}, "sites": [["U", "2a", 0, 0, 0], ["U", "2e", 0.0825, 0.25, 0.3157], ["U", "2e", 0.1935, 0.25, 0.8038], ["U", "4f", 0.4276, 0.52, 0.6931], ["O", "2d", 0.5, 0, 0.5], ["O", "2e", 0.0499, 0.25, 0.1455], ["O", "2e", 0.1279, 0.25, 0.4853], ["O", "2e", 0.5258, 0.25, 0.9256], ["O", "2e", 0.8168, 0.25, 0.7022], ["O", "4f", 0.0074, 0.6165, 0.0765], ["O", "4f", 0.0659, 0.0507, 0.2672], ["O", "4f", 0.3554, 0.115, 0.7111], ["O", "4f", 0.4188, 0.6613, 0.6729], ["O", "4f", 0.4701, 0.5305, 0.8937]], "relaxed_in": "optB88-vdW", "starting_structure": "a calculated one from the Materials Project", "before_relaxation": {"space_group": "P2_1", "cell": {"a": 4.075, "b": 14.51, "c": 10.486, "beta": 97.48}, "sites": [["U", "2a", 0.0026, 0, 0.0014], ["U", "2a", 0.1602, 0.2358, 0.343], ["U", "2a", 0.2017, 0.252, 0.8015], ["U", "2a", 0.3447, 0.516, 0.6656], ["U", "2a", 0.3854, 0.9759, 0.6992], ["O", "2a", 0.0043, 0.3843, 0.9243], ["O", "2a", 0.0177, 0.1187, 0.939], ["O", "2a", 0.0927, 0.455, 0.2278], ["O", "2a", 0.0971, 0.2404, 0.1706], ["O", "2a", 0.1527, 0.0534, 0.3279], ["O", "2a", 0.1982, 0.7441, 0.2976], ["O", "2a", 0.2248, 0.2359, 0.516], ["O", "2a", 0.2964, 0.496, 0.472], ["O", "2a", 0.3094, 0.3791, 0.7009], ["O", "2a", 0.3385, 0.6628, 0.6505], ["O", "2a", 0.3519, 0.1046, 0.7177], ["O", "2a", 0.3561, 0.8448, 0.6577], ["O", "2a", 0.4229, 0.5304, 0.8604], ["O", "2a", 0.4525, 0.7546, 0.0733], ["O", "2a", 0.4613, 0.9755, 0.9102]]}}, "values": {"volume_Å3_per_atom": 15.46, "density_g_per_cm3": 7.68, "formation_energy_eV_per_atom": -3.177, "band_gap_eV": 1.41, "least_direct_gap_eV": 1.41, "magnetic_order": "none"}, "notes_on_the_results": {"notes": ["Relaxed UO₃: space group P2_1/m, 40 atoms in the primitive cell, 15.46 Å³ per atom, 7.68 g/cm³", "The crystal began in space group P2_1 with 40 atoms in the primitive cell, and ended within 0.03 Å of this higher symmetry.", "Neighbours: U1 and U2 have 8 O (2 at 1.80 to 1.85, 4 at 2.34 to 2.42 and 2 at 2.89 to 2.92 Å, the nearest two 178 to 180° apart). U3 has 7 O (2 at 1.80 to 1.81, 4 at 2.28 to 2.47 and 1 at 2.85 Å, the nearest two 171° apart) [1 more O at 3.11 Å]. U4 has 6 O at 1.96 to 2.14 Å. O1 has 2 U at 2.11 Å (180° apart). O2, O3 and O4 have 1 U at 1.80 Å. O5 has 2 U at 1.81 and 2.85 Å (121° apart). O6 and O8 have 2 U (1 at 1.85 to 1.96 and 1 at 2.28 to 2.47 Å) (157 to 158° apart). O7 has 4 U (2 at 2.13 to 2.14 and 2 at 2.89 to 2.92 Å, the nearest two 147° apart). O9 has 3 U (1 at 2.03, 1 at 2.40 and 1 at 2.42 Å). O10 has 3 U (1 at 2.13, 1 at 2.34 and 1 at 2.41 Å). The shortest U–U distance is 3.83 Å.", "DFT ends in this structure both from the starting structure and from a learned potential's guess.", "Formation energy: −3.177 eV per atom, from α-U (space group Cmcm) and O₂ molecules.", "Magnetism: no moments survive from a start with parallel spins.", "Band gap (optB88-vdW): 1.41 eV, direct, at Γ. The conduction bands are as low at the zone-boundary point k = (0, 0, 0.5), to within 0.01 eV. Spin–orbit coupling, which is left out, may narrow this gap, as it does those of UO₃'s forms by 0.4 to 1.0 eV (Wei et al., 2025). Here k is in the reciprocal axes of the conventional cell."]}, "run_times": {"this_calculation": ["The learned potential PET-OMat, first guess at the structure, which DFT may not use (40 atoms): 12 s on 4 vCPUs (Intel Xeon).", "VASP, optB88-vdW single point, 2 runs (40 atoms, 8 k-points, spin-polarised, light settings): 3.9 to 6.6 min each on 32 vCPUs (AMD EPYC).", "The learned potential PET-OMat, finite-difference Hessian to precondition DFT's relaxation, 4 runs (40 atoms): 18 to 21 s each on 4 vCPUs, summing to 77 s.", "VASP, optB88-vdW relaxation, 4 runs (40 atoms): from 13 min (8 k-points, 5 steps) to 38 min (8 k-points, 14 steps) on 32 vCPUs, summing to 1.8 h.", "VASP, optB88-vdW single point with band energies (40 atoms, 16 k-points, bands at 55 k-points): 17 min on 32 vCPUs (AMD EPYC).", "Together these used 72 vCPU-hours."]}}